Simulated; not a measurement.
{"formula": "Ag3PSe4", "space_group": "Pmn2_1", "property": "point defect", "of": {"defect": "interstitial Li"}, "method": {"name": "HSE06 supercell at one k-point, with the atoms held where r²SCAN left them after a search in PBEsol, and corrected for its size", "program": "VASP 6.6.1, with our DFT code for the band gap and the permittivities, and pydefect 0.10.1 for the correction", "known_error": "This sort of defect wasn't checked systematically, but donors' levels deeper than 0.1 eV were 0.3 eV from measured ones on average, and anion vacancies' 0.5 eV."}, "notes": ["Charges from +1 to −1 were calculated, in a supercell of 48 atoms whose images lie 9.9 Å apart. There, at one mean-value k-point, away from Γ, VASP relaxed six defect structures with PBEsol, and then, with r²SCAN, the best at each charge that the defect held. A relaxation stops, often at its first step in the second functional, once it is predicted to gain under 4 meV more in the first or 8 meV in the second, and that gain is counted. One that runs out of steps may have up to 50 meV left. The size correction (after Kumagai and Oba) uses a static permittivity of 10.7 to 11.8 by axis.", "The study in r²SCAN has these doubts. A charge more negative than 0 would be unusual for this defect, and isn't counted. Its last electrons may be trapped on the host's atoms beside it. Whether a charge more negative than +1 is stable isn't known, since that turns on an energy that this method can't give. The hybrid ran only on its structures, so a level beside a charge of −1 isn't settled here either.", "Only its likeliest places were calculated, so a lower one may have been missed. Only the nearest neighbours are listed, so longer bonds may be left out.", "The remaining notes are on the crystal's structure and ground state.", "r²SCAN puts Cu's and Ag's filled d levels too high, so such a compound's gap is typically 0.6 to 1.1 eV too narrow, and can close."], "caution": "Some of these results are doubtful; see the notes after them.", "structure": {"cell": {"a": 7.959, "b": 7.343, "c": 6.674}, "sites": [["Ag", "2a", 0, 0.1622, 0], ["Ag", "4b", 0.2045, 0.2793, 0.3778], ["P", "2a", 0, 0.7984, 0.4077], ["Se", "2a", 0, 0.0645, 0.5694], ["Se", "2a", 0, 0.8105, 0.0744], ["Se", "4b", 0.2252, 0.6372, 0.5032]], "relaxed_in": "r²SCAN", "starting_structure": "a calculated one from the Materials Project"}, "values": {"host_band_gap_eV": 1.41, "stable_charges": [1], "further_charges_may_be_stable": true, "transition_levels": []}, "ground_state": {"method": "r²SCAN", "program": "our DFT code", "energy_above_hull_meV_per_atom": 2, "magnetic_order": "none"}, "notes_on_the_results": {"notes": ["VASP then ran HSE06 on three of the defect's structures and on the perfect cell, with the atoms held. Those are the states that were stable in r²SCAN or might become so, and the hybrid hasn't tested any other charge. The valence-band top is the perfect cell's highest level, moved by r²SCAN's step from its k-point to the true top, and the gap of 1.4 eV is HSE06's by our DFT code.", "As the Fermi level rises through the gap, the defect's charge seems to go from +1 to −1. (+1/−1) isn't settled, and came out 1.22 eV above the valence-band top and 0.19 eV below the conduction-band bottom. It takes more than one electron at once (negative U), and there the charge 0 lies 0.17 eV higher by a hydrogen-like estimate.", "Counting from the valence-band top, the study from r²SCAN's energies, in the same gap, has (+1/−1) at 1.16 eV. Not all of that study's levels are settled.", "At a charge of +1, it has 5 Se at 2.66 to 3.01 Å and 3 Ag at 2.95 to 3.05 Å. At a charge of −1, it has 5 Se at 2.59 to 3.05 Å and 3 Ag at 2.93 to 3.11 Å, and one Ag atom has moved 1.0 Å towards it.", "At a charge of −1 at least one starting structure didn't settle, or rearranged the whole cell, and is left out.", "The remaining notes are on the crystal's structure and ground state.", "The crystal's relaxation moved far from the starting structure."]}, "run_times": {"this_property": ["Our DFT code, r²SCAN single point (16 atoms, 36 k-points): 24 s on 4 vCPUs (AMD EPYC).", "Our DFT code, HSE06 single point with band energies (16 atoms, 54 k-points, bands at 1 k-point): 6.0 min on 16 vCPUs (Intel Xeon).", "Our DFT code, r²SCAN single point with band energies (16 atoms, 54 k-points, bands at 4 k-points): 28 s on 4 vCPUs (AMD EPYC).", "Our DFT code, r²SCAN DFPT Γ-point phonons, permittivity and Born charges with their ground state (16 atoms, 72 k-points, 252-point k-mesh for the density and further k-points of its own for the field's response): 6.7 min on 16 vCPUs (Intel Xeon).", "pydefect, finite-size charge corrections, 11 runs: 2 to 3 s each on 4 vCPUs (AMD EPYC), summing to 23 s.", "Its runs, timed or not, include those on the perfect crystal, and the semilocal search for the defect's structures."]}}